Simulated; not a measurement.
{"formula": "C4H4N8O2", "space_group": "P2_1/c", "property": "effective masses", "method": {"name": "r²SCAN+rVV10 without spin–orbit coupling or phonons, as the bare bands' conductivity masses, averaged over each edge's carriers at 300 K", "program": "The DFT code and BoltzTraP2 26.3.1"}, "notes": ["A carrier's mass is the harmonic mean over directions.", "The distance to the next band is the least at one k-point, among the states within 0.1 eV of the edge.", "Coordinates of k are in the reciprocal axes of the conventional cell.", "The remaining notes are on the crystal's structure and ground state.", "In a crystal of molecules, the gap in r²SCAN+rVV10 was typically 35 to 45% narrower than by G₀W₀ in our tests."], "structure": {"cell": {"a": 7.575, "b": 6.288, "c": 7.656, "beta": 108.13}, "sites": [["C", "4e", 0.2151, 0.1411, 0.1578], ["C", "4e", 0.2774, 0.706, 0.6208], ["H", "4e", 0.0051, 0.0486, 0.2706], ["H", "4e", 0.3381, 0.6527, 0.0845], ["O", "4e", 0.2179, 0.1652, 0.6558], ["N", "4e", 0.1074, 0.0039, 0.2171], ["N", "4e", 0.1448, 0.7052, 0.694], ["N", "4e", 0.3281, -0.0008, 0.0958], ["N", "4e", 0.4588, 0.0744, 0.0251]], "relaxed_in": "r²SCAN+rVV10", "starting_structure": "a measured one from the Crystallography Open Database"}, "values": {"electron_mass_mₑ": 6.3, "electron_masses_by_direction_mₑ": {"at 3° from [101]": 4.6, "at 4° from [10−1]": 6.1, "along b": 11}, "electron_density_of_states_mass_mₑ": 5.8, "effective_density_of_conduction_states_at_300_K_per_cm3": 3.5e+20, "conduction_bottom_at": "zone-boundary point k = (0.5, 0, 0)", "distance_to_the_next_conduction_band_eV": 0.03, "hole_mass_mₑ": 3.3, "hole_masses_by_direction_mₑ": {"at 14° from a": 1.8, "along b": 4.0, "at 14° from the normal to the ab plane": 9.8}, "hole_density_of_states_mass_mₑ": 6.6, "effective_density_of_valence_states_at_300_K_per_cm3": 4.3e+20, "valence_top_at": "near k = (0, 0.38, 0)", "distance_to_the_next_valence_band_eV": 0.0}, "ground_state": {"method": "r²SCAN+rVV10", "program": "dft", "energy_above_hull_meV_per_atom": 351, "magnetic_order": "none"}, "notes_on_the_results": {"on_the_method": {"known_error": "We have no test on crystals of molecules or on bands as narrow as its electrons' and holes', whose masses depend strongly on the functional, and whose real carriers often hop as small polarons."}}, "run_times": {"this_property": ["r²SCAN+rVV10 single point with band energies, 6 runs (36 atoms, 30 k-points): from 5 s (bands at 1 k-point) to 27 s (bands at 281 k-points) on 16 vCPUs (AMD EPYC), summing to 92 s.", "BoltzTraP2, band interpolation and Boltzmann transport (36 atoms, 6 bands, 556 irreducible k-points): 4 s on 4 vCPUs (AMD EPYC).", "Together these used 25 vCPU-minutes."]}}